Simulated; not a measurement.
{"formula": "CoAl3", "space_group": "P4_2/mnm", "property": "orbital make-up of the electronic states", "method": {"name": "r²SCAN, with Löwdin's projections of the states", "program": "our DFT code", "known_error": "In our tests on 61 crystals, our DFT code and VASP agreed within 0.05 eV on a centre and 1 point on a share nine times in ten, but another choice of orbitals often changes a share by 10 to 60% of itself, and typically moves a centre by 0.1 eV, or by 0.3 for an early metal's d and 0.7 for a metal's p."}, "notes": ["Our DFT code projects the states on free atoms' orbitals, made orthogonal by Löwdin's method, and our own script averages over energy, so counts and shares are approximate.", "A shell's centre is the mean energy of the middle 80% of its filled states, over all its element's atoms, and its marks are the means around their 10% and 90% points. Its count includes its share of the bonds, so a formally empty shell has one too.", "Energies are from the Fermi level, and states are counted down to −12 eV, or −17 for Al 3p. A shell may have gaps between its marks, so its centre is a mean and needn't be a level. Weight in a distant band can pull a mark far out, and the centre too.", "Densities of states are of both spins, and are converged to about 5%, except beside narrow peaks and in dips. Those at the Fermi level are averaged over about 0.1 eV, so beside a steep edge they take in its tail.", "The rest of the states lies in shells that aren't named, such as most elements' outer s, or in no orbital, as between the atoms. Most metals' empty p shells aren't projected on, so their neighbours' counts and shares take in part of that weight.", "The remaining notes are on the crystal's structure and ground state.", "r²SCAN puts the magnetic metals Cr, Fe and Co too low in energy beside many of their compounds, so one that has been made can seem unstable, most of all where that element is among its competing phases."], "caution": "The crystal's structure or ground state is in some doubt; see the notes after the results.", "values": {"filled_shells": {"Co 3d": {"electrons_per_atom": 8.2, "centre_eV": -2.35, "lower_mark_eV": -3.9, "upper_mark_eV": -1.0}, "Al 3p": {"electrons_per_atom": 2.1, "centre_eV": -4.21, "lower_mark_eV": -8.4, "upper_mark_eV": -1.2}}, "states_at_the_fermi_level_per_eV_per_atom": 0.21, "mean_states_per_eV_per_atom_in_ranges_from_the_fermi_level": {"−1.5 to 0 eV": 0.44, "−0.3 to 0 eV": 0.4, "0 to 0.3 eV": 0.16, "0 to 1.5 eV": 0.37}, "shares_at_the_fermi_level_percent": {"Co 3d": 47, "Al 3p": 42, "the rest": 11}, "states_at_the_fermi_level_per_eV_per_atom_of_its_element": {"Co 3d": 0.38, "Al 3p": 0.12}}, "structure": {"cell": {"a": 6.215, "c": 6.196}, "sites": [["Co", "4f", 0.1496, 0.1496, 0], ["Al", "4c", 0, 0.5, 0], ["Al", "8j", 0.3455, 0.3455, 0.2551]], "relaxed_in": "r²SCAN", "starting_structure": "a calculated one from the Alexandria database"}, "ground_state": {"method": "r²SCAN", "program": "our DFT code", "energy_above_hull_meV_per_atom": 34, "magnetic_order": "none"}, "notes_on_the_results": {"notes": ["Within 1.5 eV of the Fermi level the density of states, per eV and atom and averaged over about 0.1 eV, is highest (1.23) at −1.40 eV. It stays above half of that from −1.58 to −1.18 eV, which reaches beyond those 1.5 eV. Within 1.5 eV of the Fermi level it is lowest (0.031) at −0.70 eV.", "The remaining notes are on the crystal's structure and ground state.", "The crystal lies 34 meV per atom above another structure of this formula, one built by analogy with a form of IrAl₃, in space group P6_3/mmc."]}, "run_times": {"this_property": ["Our DFT code, r²SCAN single point with density of states (16 atoms, 6×6×6 k-mesh, 11×11×11 k-mesh for the density of states): 15 s on 16 vCPUs (AMD EPYC)."]}}